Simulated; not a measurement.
{"material": "Ir(111) on ZnAl₂O₄(001) (spinel structure)", "family": "metal films on oxides and halides", "design": {"metal": "Ir(111)", "substrate": "ZnAl2O4(001)"}, "interface": "Ir(111) on ZnAl₂O₄(001) (spinel structure)", "metal_structure": "fcc", "model": "A clean film on a clean face, at 0 K. It is strained to a common cell with at least six of its atoms to a layer, and never to a smaller one or a multiple of that, even where the two lattices match, so it usually meets the face at many different sites. The work of adhesion is the work to part them, or twice the metal's surface energy if that is less. The contact angle follows from it by the Young–Dupré equation.", "method": "r²SCAN+rVV10 with PAW at 450 eV, in the DFT code. The learned potential PET-MAD searched for the face's reconstruction and the film's placing, and DFT relaxed the lowest that it found, with the ceramic's lower half held and the film's outer layers rigid. There is no dipole correction. Each material's crystal and surface energy, and an insulator's band edges, were calculated once beforehand, and aren't among this design's timed runs.", "check_against_measurements": {"summary": "The work of adhesion was compared with published wetting, mostly read at second hand (Harding 1970, Ogino 1973, Li 1992, Gladkikh 2015, and others). Nearly all is of liquid drops, whose works were divided by 0.78, the median ratio of the liquids' measured tensions to the calculated surface energies. On 46 pairs, changes were 0.73 J/m² off, against 0.84 for predicting none, but changes of substrate alone were no better than predicting none, and Fe, Co and Ni on silica came out about 1 J/m² too low. So the least change is supported only for a change of metal. A single contact angle, fitted to all pairs, does better, at 0.60. Pairs that reacted in the laboratory were left out, though some are allowed here, such as Ti on MgO. The angle was not scored, and the height and the barrier are unchecked. Three pairs that were found later, on Y₂O₃ and BaTiO₃, were missed by 0.4 to 0.6 J/m², and leave those figures nearly as they are. Only 16 of the listed crystals were compared, so the rest are unchecked, as are films of Sb, Bi and compounds.", "properties": {"work of adhesion": {"bar": "missed, with an error in a change of 0.73 J/m² where at most 0.45 was allowed, and 73% of signs right where 80% were needed", "least_change_taken_as_resolved": "0.8 J/m²"}}, "failed": {"a work of adhesion's change between two substrates": "an error in a change of 0.68 J/m², against a bar of 0.45 and 0.60 for predicting no change"}}, "work_of_adhesion_J_per_m2": 1.06, "work_to_part_J_per_m2": 1.06, "work_to_part_before_sides_relax_J_per_m2": 1.74, "work_to_part_by_PET_MAD_J_per_m2": 0.67, "contact_angle_degrees": 129, "metal_surface_energy_J_per_m2": 2.91, "ceramic_surface_energy_mean_of_both_faces_J_per_m2": 1.85, "first_layer_above_highest_ceramic_atom_angstrom": 1.96, "first_layer_to_nearest_ceramic_atom": {"Ir–Zn": {"least_angstrom": 2.41, "mean_angstrom": 3.59}, "Ir–O": {"least_angstrom": 2.23, "mean_angstrom": 2.93}, "Ir–Al": {"least_angstrom": 2.76, "mean_angstrom": 3.33}}, "area_angstrom2": 130.0, "film_principal_strains": [0.0281, -0.0543], "angle_as_laid_between_film_shortest_in_plane_bond_and_face_shortest_repeat_degrees": 0.0, "k_mesh": [3, 2, 1], "electron_barrier_with_HSE06_edges_eV": 3.28, "ceramic_HSE06_gap_on_its_mesh_eV": 6.05, "barrier_range_over_the_middle_atoms_eV": 0.75, "barrier_definition": "The bulk's HSE06 conduction edge, lined up on the electrostatic potential at the slab's middle atoms, less the slab's r²SCAN+rVV10 Fermi level. The range is the span of those atoms' line-ups. That span is between single sites of a thin, relaxed slab, and isn't the mean's error. In 101 test designs the innermost atoms alone moved the mean by at most about 0.25 eV.", "bulk_HSE06_and_r2SCAN_edges_seconds_on_16_CPUs": 11, "structure_relaxed_by_PET_MAD": {"cell_angstrom": [[5.701, 5.701, 0.0], [-11.401, 11.401, 0.0], [0.0, 0.0, 26.771]], "elements": ["Zn", "Zn", "O", "O", "O", "O", "O", "O", "O", "O", "Al", "Al", "Al", "Al", "Al", "Al", "Al", "Al", "O", "O", "O", "O", "O", "O", "O", "O", "Zn", "Zn", "Zn", "Zn", "O", "O", "O", "O", "O", "O", "O", "O", "Al", "Al", "Al", "Al", "Al", "Al", "Al", "Al", "O", "O", "O", "O", "O", "O", "O", "O", "Zn", "Zn", "Zn", "Zn", "O", "O", "O", "O", "O", "O", "O", "O", "Al", "Al", "Al", "Al", "Al", "Al", "Al", "Al", "O", "O", "O", "O", "O", "O", "O", "O", "Zn", "Zn", "Zn", "Zn", "O", "O", "O", "O", "O", "O", "O", "O", "Al", "Al", "Al", "Al", "Al", "Al", "Al", "Al", "O", "O", "O", "O", "O", "O", "O", "O", "Zn", "Zn", "Ir", "Ir", "Ir", "Ir", "Ir", "Ir", "Ir", "Ir", "Ir", "Ir", "Ir", "Ir", "Ir", "Ir", "Ir", "Ir", "Ir", "Ir", "Ir", "Ir", "Ir", "Ir", "Ir", "Ir", "Ir", "Ir", "Ir", "Ir", "Ir", "Ir", "Ir", "Ir", "Ir", "Ir", "Ir", "Ir", "Ir", "Ir", "Ir", "Ir", "Ir", "Ir", "Ir", "Ir", "Ir", "Ir", "Ir", "Ir", "Ir", "Ir", "Ir", "Ir", "Ir", "Ir", "Ir", "Ir", "Ir", "Ir", "Ir", "Ir", "Ir", "Ir", "Ir", "Ir", "Ir", "Ir", "Ir", "Ir", "Ir", "Ir", "Ir", "Ir", "Ir", "Ir", "Ir", "Ir", "Ir", "Ir", "Ir", "Ir", "Ir", "Ir", "Ir", "Ir"], "positions_angstrom": [[-1.383, 1.423, 5.756], [-7.084, 7.123, 5.756], [-0.003, 11.272, 5.501], [-5.703, 16.973, 5.501], [0.003, 5.433, 5.569], [-5.698, 11.134, 5.569], [-0.006, 8.817, 5.57], [-5.706, 14.518, 5.57], [0.001, 2.979, 5.5], [-5.7, 8.68, 5.5], [-7.091, 15.646, 5.832], [-1.391, 9.946, 5.832], [-1.383, 4.301, 5.815], [-7.084, 10.002, 5.815], [1.389, 4.306, 5.831], [-4.312, 10.006, 5.831], [1.381, 9.949, 5.815], [-4.32, 15.65, 5.815], [2.937, 5.52, 5.778], [-2.764, 11.221, 5.778], [-2.939, 5.522, 5.758], [-8.64, 11.222, 5.758], [2.761, 3.028, 5.777], [-2.939, 8.729, 5.777], [-2.764, 3.028, 5.759], [-8.465, 8.729, 5.759], [1.392, 1.43, 5.75], [-4.309, 7.131, 5.75], [-0.0, 7.126, 6.504], [-5.701, 12.826, 6.504], [1.598, 4.288, 7.665], [-4.103, 9.989, 7.665], [-4.108, 4.261, 7.643], [-9.809, 9.962, 7.643], [4.101, 4.26, 7.666], [-1.6, 9.961, 7.666], [-1.594, 4.288, 7.643], [-7.295, 9.989, 7.643], [-8.533, 14.25, 7.783], [-2.833, 8.549, 7.783], [2.829, 8.551, 7.751], [-2.872, 14.252, 7.751], [2.831, 5.701, 7.784], [-2.869, 11.402, 7.784], [-2.83, 5.699, 7.75], [-8.531, 11.4, 7.75], [-1.552, 7.122, 7.805], [-7.253, 12.823, 7.805], [4.068, 7.128, 7.784], [-1.633, 12.829, 7.784], [-4.069, 7.121, 7.783], [-9.77, 12.822, 7.783], [1.55, 7.128, 7.806], [-4.15, 12.828, 7.806], [-0.0, 9.976, 8.729], [-5.701, 15.677, 8.729], [-0.0, 4.276, 8.729], [-5.701, 9.976, 8.729], [-2.856, 8.406, 9.66], [-8.534, 14.087, 9.667], [2.842, 8.392, 9.625], [-2.852, 14.117, 9.678], [-2.839, 5.858, 9.629], [-8.55, 11.533, 9.673], [2.856, 5.848, 9.658], [-2.867, 11.56, 9.676], [-9.963, 12.813, 9.739], [-4.285, 7.128, 9.669], [1.421, 7.127, 9.667], [-4.271, 12.835, 9.817], [-1.422, 7.127, 9.669], [-7.128, 12.813, 9.812], [-1.412, 1.426, 9.66], [-7.141, 7.137, 9.744], [0.006, 2.666, 9.763], [-5.705, 8.414, 9.861], [0.002, 8.374, 9.779], [-5.7, 14.126, 9.915], [0.004, 0.139, 9.847], [-5.705, 5.888, 9.767], [-0.001, 5.876, 9.773], [-5.701, 11.525, 9.922], [2.801, 6.892, 12.572], [-2.888, 10.013, 10.894], [-2.844, 4.266, 10.817], [-8.561, 9.978, 10.902], [-1.209, 7.121, 11.587], [-6.954, 12.837, 11.723], [-1.295, 1.467, 11.577], [-6.878, 7.082, 11.681], [1.185, 1.464, 11.664], [-4.394, 7.085, 11.592], [1.216, 7.119, 11.589], [-4.453, 12.827, 11.737], [-5.679, 17.163, 11.722], [-0.017, 11.345, 11.619], [0.001, 5.632, 11.603], [-5.712, 11.439, 11.815], [0.011, 8.62, 11.611], [-5.704, 14.222, 11.803], [0.028, 2.901, 11.618], [-5.728, 8.496, 11.736], [1.222, 4.303, 11.81], [-4.512, 9.882, 12.078], [1.21, 9.977, 11.806], [-4.489, 15.72, 12.069], [-1.212, 9.946, 11.813], [-6.927, 15.79, 12.059], [-1.196, 4.274, 11.817], [-6.957, 9.941, 12.078], [-2.773, 7.113, 12.613], [2.879, 4.225, 10.861], [2.156, 19.218, 14.641], [-1.597, 15.446, 14.203], [-4.278, 15.94, 14.218], [0.265, 17.313, 14.714], [-2.434, 17.834, 14.7], [-5.149, 18.355, 14.673], [-7.825, 18.948, 14.783], [-0.534, 19.759, 14.691], [-3.239, 20.279, 14.678], [-5.952, 20.831, 14.688], [-8.653, 21.408, 14.69], [-11.404, 21.964, 14.7], [-1.364, 22.162, 14.168], [-4.071, 22.752, 14.66], [-6.733, 23.297, 14.678], [-9.56, 23.854, 14.764], [-0.789, 13.041, 14.644], [-4.877, 25.223, 14.685], [-7.566, 25.769, 14.661], [1.21, 14.949, 14.21], [3.049, 16.822, 14.686], [3.393, 18.314, 16.879], [-0.386, 14.509, 16.797], [-3.071, 15.069, 16.668], [1.496, 16.388, 16.88], [-1.218, 16.925, 16.89], [-3.935, 17.456, 16.876], [-6.613, 17.996, 16.881], [0.7, 18.847, 16.878], [-2.043, 19.38, 16.887], [-4.741, 19.92, 16.868], [-7.451, 20.466, 16.9], [-10.169, 20.999, 16.887], [-0.113, 21.279, 16.816], [-2.802, 21.822, 16.836], [-5.552, 22.364, 16.895], [-8.283, 22.906, 16.891], [-11.027, 23.447, 16.898], [-3.648, 24.244, 16.89], [-6.381, 24.804, 16.88], [-9.115, 25.363, 16.844], [-7.214, 27.249, 16.898], [-1.1, 11.617, 19.057], [0.8, 13.518, 19.057], [-1.914, 14.06, 19.057], [2.7, 15.418, 19.057], [-0.014, 15.961, 19.057], [-2.729, 16.504, 19.057], [-5.443, 17.047, 19.057], [1.886, 17.861, 19.057], [-0.829, 18.404, 19.057], [-3.543, 18.947, 19.057], [-6.258, 19.49, 19.057], [-8.972, 20.033, 19.057], [1.072, 20.304, 19.057], [-1.643, 20.847, 19.057], [-4.358, 21.39, 19.057], [-7.072, 21.933, 19.057], [-9.787, 22.476, 19.057], [-2.457, 23.29, 19.057], [-5.172, 23.833, 19.057], [-7.887, 24.376, 19.057], [-5.986, 26.276, 19.057], [2.248, 19.309, 21.271], [-1.552, 15.508, 21.271], [-4.267, 16.051, 21.271], [0.348, 17.408, 21.271], [-2.367, 17.952, 21.271], [-5.082, 18.494, 21.271], [-7.796, 19.037, 21.271], [-0.467, 19.852, 21.271], [-3.181, 20.395, 21.271], [-5.896, 20.938, 21.271], [-8.61, 21.48, 21.271], [-11.325, 22.023, 21.271], [-1.281, 22.295, 21.271], [-3.996, 22.838, 21.271], [-6.71, 23.381, 21.271], [-9.425, 23.924, 21.271], [-0.738, 13.065, 21.271], [-4.81, 25.281, 21.271], [-7.525, 25.824, 21.271], [1.162, 14.965, 21.271], [3.062, 16.866, 21.271]]}, "structure_relaxed_by_DFT": {"cell_angstrom": [[5.701, 5.701, 0.0], [-11.401, 11.401, 0.0], [0.0, 0.0, 26.771]], "elements": ["Zn", "Zn", "O", "O", "O", "O", "O", "O", "O", "O", "Al", "Al", "Al", "Al", "Al", "Al", "Al", "Al", "O", "O", "O", "O", "O", "O", "O", "O", "Zn", "Zn", "Zn", "Zn", "O", "O", "O", "O", "O", "O", "O", "O", "Al", "Al", "Al", "Al", "Al", "Al", "Al", "Al", "O", "O", "O", "O", "O", "O", "O", "O", "Zn", "Zn", "Zn", "Zn", "O", "O", "O", "O", "O", "O", "O", "O", "Al", "Al", "Al", "Al", "Al", "Al", "Al", "Al", "O", "O", "O", "O", "O", "O", "O", "O", "Zn", "Zn", "Zn", "Zn", "O", "O", "O", "O", "O", "O", "O", "O", "Al", "Al", "Al", "Al", "Al", "Al", "Al", "Al", "O", "O", "O", "O", "O", "O", "O", "O", "Zn", "Zn", "Ir", "Ir", "Ir", "Ir", "Ir", "Ir", "Ir", "Ir", "Ir", "Ir", "Ir", "Ir", "Ir", "Ir", "Ir", "Ir", "Ir", "Ir", "Ir", "Ir", "Ir", "Ir", "Ir", "Ir", "Ir", "Ir", "Ir", "Ir", "Ir", "Ir", "Ir", "Ir", "Ir", "Ir", "Ir", "Ir", "Ir", "Ir", "Ir", "Ir", "Ir", "Ir", "Ir", "Ir", "Ir", "Ir", "Ir", "Ir", "Ir", "Ir", "Ir", "Ir", "Ir", "Ir", "Ir", "Ir", "Ir", "Ir", "Ir", "Ir", "Ir", "Ir", "Ir", "Ir", "Ir", "Ir", "Ir", "Ir", "Ir", "Ir", "Ir", "Ir", "Ir", "Ir", "Ir", "Ir", "Ir", "Ir", "Ir", "Ir", "Ir", "Ir", "Ir", "Ir"], "positions_angstrom": [[-1.383, 1.423, 5.756], [-7.084, 7.123, 5.756], [-0.003, 11.272, 5.501], [-5.703, 16.973, 5.501], [0.003, 5.433, 5.569], [-5.698, 11.134, 5.569], [-0.006, 8.817, 5.57], [-5.706, 14.518, 5.57], [0.001, 2.979, 5.5], [-5.7, 8.68, 5.5], [-7.091, 15.646, 5.832], [-1.391, 9.946, 5.832], [-1.383, 4.301, 5.815], [-7.084, 10.002, 5.815], [1.389, 4.306, 5.831], [-4.312, 10.006, 5.831], [1.381, 9.949, 5.815], [-4.32, 15.65, 5.815], [2.937, 5.52, 5.778], [-2.764, 11.221, 5.778], [-2.939, 5.522, 5.758], [-8.64, 11.222, 5.758], [2.761, 3.028, 5.777], [-2.939, 8.729, 5.777], [-2.764, 3.028, 5.759], [-8.465, 8.729, 5.759], [1.392, 1.43, 5.75], [-4.309, 7.131, 5.75], [-0.0, 7.126, 6.504], [-5.701, 12.826, 6.504], [1.598, 4.288, 7.665], [-4.103, 9.989, 7.665], [-4.108, 4.261, 7.643], [-9.809, 9.962, 7.643], [4.101, 4.26, 7.666], [-1.6, 9.961, 7.666], [-1.594, 4.288, 7.643], [-7.295, 9.989, 7.643], [-8.533, 14.25, 7.783], [-2.833, 8.549, 7.783], [2.829, 8.551, 7.751], [-2.872, 14.252, 7.751], [2.831, 5.701, 7.784], [-2.869, 11.402, 7.784], [-2.83, 5.699, 7.75], [-8.531, 11.4, 7.75], [-1.552, 7.122, 7.805], [-7.253, 12.823, 7.805], [4.068, 7.128, 7.784], [-1.633, 12.829, 7.784], [-4.069, 7.121, 7.783], [-9.77, 12.822, 7.783], [1.55, 7.128, 7.806], [-4.15, 12.828, 7.806], [0.0, 9.976, 8.729], [-5.701, 15.677, 8.729], [0.0, 4.276, 8.729], [-5.701, 9.976, 8.729], [-2.856, 8.405, 9.652], [-8.534, 14.074, 9.653], [2.853, 8.391, 9.614], [-2.853, 14.118, 9.678], [-2.838, 5.858, 9.623], [-8.547, 11.527, 9.668], [2.864, 5.849, 9.647], [-2.863, 11.566, 9.677], [-9.954, 12.807, 9.725], [-4.289, 7.128, 9.661], [1.424, 7.131, 9.66], [-4.273, 12.842, 9.818], [-1.41, 7.128, 9.657], [-7.123, 12.805, 9.803], [-1.399, 1.428, 9.65], [-7.147, 7.139, 9.736], [0.022, 2.661, 9.762], [-5.727, 8.408, 9.851], [0.012, 8.378, 9.769], [-5.702, 14.123, 9.907], [0.026, 0.144, 9.825], [-5.721, 5.895, 9.773], [0.007, 5.875, 9.754], [-5.693, 11.53, 9.917], [2.83, 6.661, 12.451], [-2.894, 10.01, 10.9], [-2.824, 4.257, 10.812], [-8.567, 9.979, 10.932], [-1.187, 7.117, 11.539], [-6.967, 12.83, 11.702], [-1.281, 1.444, 11.546], [-6.866, 7.094, 11.736], [1.192, 1.452, 11.678], [-4.397, 7.101, 11.56], [1.239, 7.114, 11.55], [-4.452, 12.849, 11.731], [-5.67, 17.14, 11.687], [-0.004, 11.353, 11.625], [0.021, 5.633, 11.584], [-5.714, 11.432, 11.815], [0.032, 8.615, 11.609], [-5.717, 14.24, 11.799], [0.041, 2.89, 11.617], [-5.731, 8.524, 11.714], [1.25, 4.301, 11.765], [-4.523, 9.884, 12.03], [1.224, 9.987, 11.774], [-4.487, 15.729, 12.085], [-1.201, 9.946, 11.793], [-6.92, 15.801, 12.0], [-1.169, 4.266, 11.796], [-6.968, 9.937, 12.086], [-2.76, 7.126, 12.517], [2.913, 4.206, 10.833], [2.123, 19.22, 14.462], [-1.635, 15.476, 14.281], [-4.335, 15.992, 14.305], [0.235, 17.362, 14.555], [-2.458, 17.92, 14.489], [-5.16, 18.461, 14.46], [-7.902, 19.021, 14.592], [-0.577, 19.778, 14.541], [-3.264, 20.345, 14.52], [-6.036, 20.884, 14.517], [-8.703, 21.444, 14.514], [-11.441, 21.959, 14.534], [-1.367, 22.224, 14.34], [-4.133, 22.778, 14.522], [-6.77, 23.327, 14.52], [-9.626, 23.846, 14.594], [-0.867, 12.999, 14.437], [-4.928, 25.237, 14.523], [-7.63, 25.773, 14.515], [1.126, 14.954, 14.331], [2.977, 16.814, 14.533], [3.345, 18.304, 16.689], [-0.43, 14.507, 16.596], [-3.123, 15.047, 16.567], [1.452, 16.396, 16.716], [-1.268, 16.931, 16.69], [-3.98, 17.454, 16.636], [-6.669, 17.998, 16.652], [0.656, 18.849, 16.716], [-2.096, 19.375, 16.714], [-4.791, 19.918, 16.683], [-7.509, 20.464, 16.733], [-10.214, 21.004, 16.713], [-0.158, 21.277, 16.664], [-2.868, 21.826, 16.684], [-5.613, 22.365, 16.726], [-8.322, 22.914, 16.709], [-11.082, 23.445, 16.712], [-3.698, 24.255, 16.722], [-6.414, 24.812, 16.713], [-9.156, 25.36, 16.672], [-7.254, 27.247, 16.727], [-1.144, 11.624, 18.884], [0.757, 13.524, 18.884], [-1.958, 14.067, 18.884], [2.657, 15.425, 18.884], [-0.058, 15.968, 18.884], [-2.772, 16.51, 18.884], [-5.487, 17.053, 18.884], [1.842, 17.868, 18.884], [-0.872, 18.411, 18.884], [-3.587, 18.954, 18.884], [-6.301, 19.496, 18.884], [-9.016, 20.039, 18.884], [1.028, 20.311, 18.884], [-1.686, 20.854, 18.884], [-4.401, 21.397, 18.884], [-7.116, 21.94, 18.884], [-9.83, 22.483, 18.884], [-2.501, 23.297, 18.884], [-5.215, 23.84, 18.884], [-7.93, 24.383, 18.884], [-6.03, 26.283, 18.884], [2.204, 19.316, 21.098], [-1.596, 15.515, 21.098], [-4.311, 16.058, 21.098], [0.304, 17.415, 21.098], [-2.41, 17.958, 21.098], [-5.125, 18.501, 21.098], [-7.84, 19.044, 21.098], [-0.51, 19.858, 21.098], [-3.225, 20.401, 21.098], [-5.939, 20.944, 21.098], [-8.654, 21.487, 21.098], [-11.369, 22.03, 21.098], [-1.325, 22.302, 21.098], [-4.039, 22.844, 21.098], [-6.754, 23.388, 21.098], [-9.468, 23.93, 21.098], [-0.782, 13.072, 21.098], [-4.854, 25.288, 21.098], [-7.568, 25.831, 21.098], [1.119, 14.972, 21.098], [3.019, 16.872, 21.098]]}, "notes_on_the_results": {"warnings": ["The ceramic's highest atom, from which the height is taken, is one Zn that stands 0.56 Å higher than the top of the bare face. It needn't have risen alone.", "Relaxed from where they part, the two sides would give 1.17 J/m². The work to part is less, since a side lies lower when it's relaxed as it was first made."]}, "run_times": ["search of a film's placings with PET-MAD (196 atoms): 287 s on 16 vCPUs (AMD EPYC).", "r²SCAN+rVV10 relaxation of a slab, 5 runs (84 to 196 atoms): 73 to 1,203 s each on 16 vCPUs (AMD EPYC, Intel Xeon).", "r²SCAN+rVV10 levels of a slab (196 atoms): 474 s on 16 vCPUs (Intel Xeon)."]}